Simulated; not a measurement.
{"material": "amorphous SiO₂/largely crystalline HfO₂ with an oxide layer of 75% Lu and 25% Sc", "family": "dipole layers between amorphous silica and largely crystalline hafnia", "design": {"dopant": "Sc", "codopant": "Lu", "share": 75}, "added_cations_1e14_per_cm2": {"Lu": 5.44, "Sc": 1.81}, "method": "Learned potentials made this structure. NEP89 quenched the two films, and PET-MAD relaxed them, and then, with every mass set to 25 u, melted the middle of the stack at 5000 K, held it at 3200 K for 4.5 ps, cooled it to 1400 K in 9 ps and then to 100 K, and relaxed it. r²SCAN at 500 eV (PAW, Γ point, dipole correction) then relaxed it for up to 12 steps, towards 0.12 eV/Å. Atoms tagged 0 stayed where the potentials put them, and those tagged 2 moved as one body. The undoped stacks' and crystalline oxides' values were calculated beforehand in the DFT code, with the same PAW files. A threshold shift is the vacuum step of a blank, which is the same stack with a layer of HfO₂, less this stack's.", "check_against_measurements": "This method missed its check: for six elements, differences between mean shifts were 0.32 V off, where 0.25 was allowed and predicting no change gives 0.44. That supports a large change's direction, and not its size. The other quantities are unchecked. No measured shift was compared for Lu. Measured with Sc alone, in other stacks: −0.05 V for a whole film of its oxide, with fixed charge taken out (Adachi et al., ECS Transactions 11(4), 157, 2007).", "limits": "There is no silicon channel, gate metal or fixed charge, and the layer was put at the interface by hand. The potentials have no explicit long-range electrostatics. PET-MAD's energies favour large dipoles more than r²SCAN's do, so it probably exaggerates differences between layers. The slab's free faces can set its gap. The melt's height is fixed by an assumed volume for each oxide, which the added thickness mostly repeats.", "note": "This is one small glass. Its step scatters from glass to glass by 0.6 to 1.2 V, depending on the layer, so only the mean of many is a prediction. A state's shares are as the DFT code divides it among the atoms, and another division would give other shares.", "zero_of_the_shifts": "The blank only adds HfO₂ to HfO₂, which should shift nothing, yet its vacuum step lies 0.26 ± 0.05 V from that of the stack with no layer, for an unknown cause. So the zero of these shifts is unsure by about that much, and those from the blank were mostly more negative than the measured ones. This layer's mean shift is negative from the blank and positive from the stack with no layer, so the calculation doesn't show which way it moves a threshold.", "threshold_shift_of_all_cells_V": {"mean": -0.256, "standard_error": 0.078, "cells": 124, "mean_from_the_stack_with_no_layer": 0.012}, "r2SCAN": {"vacuum_step_hafnia_less_silica_eV": -1.502, "slab_gap_eV": 4.119, "highest_filled_state_shares": {"Si": 0.03, "O": 0.94, "Hf": 0.0, "Lu": 0.03, "Sc": 0.0}, "lowest_empty_state_shares": {"Si": 0.0, "O": 0.4, "Hf": 0.6, "Lu": 0.0, "Sc": 0.01}, "threshold_shift_V": -0.415, "largest_force_left_eV_per_angstrom": 0.117, "dopants": {"Lu": {"effective_coordination_number": 5.02, "oxygen_bond_angstrom": 2.198, "share_of_its_oxygens_on_Si": 0.5, "share_of_its_oxygens_on_Hf": 0.46}, "Sc": {"effective_coordination_number": 4.91, "oxygen_bond_angstrom": 2.14, "share_of_its_oxygens_on_Si": 0.58, "share_of_its_oxygens_on_Hf": 0.42}}, "Si_O_Si_bridges": 40, "oxygens_on_one_Si": 15, "O_O_bonds": 0}, "structure_from_the_learned_potentials": {"cell_angstrom": [10.5, 10.5, 29.0], "elements": "Si Si O O Si O Si O O O O O Si O O O Si O O O O Si O O Si O O O O O Si O O O O O O Si O O Si O O O Si O O O O O O Si O Si O O O Si O Si Si O Si Si Si Si Si O Si O Si O O O O Hf O Hf O O Hf O O Hf Hf Hf O Hf Hf O Hf O O O O O O O O Hf Hf O O O Hf Hf O Hf O O O O O Hf O O Hf Hf O O O Hf O O O O O Hf O O O Hf Hf O O O O Hf Hf Hf O O O O O O O Lu O Lu O O O O Lu O Lu O Lu O Lu O Sc Sc", "tags": "11101100101010010100111100111001100011101110011100100000011110100000011022212222111112112111122221212221221222112112221111211121112221221121212111111111111111111111", "positions_angstrom": [[7.048, 5.97, 15.542], [8.103, 3.252, 12.403], [9.38, 7.811, 10.058], [8.092, 8.083, 7.849], [0.28, 3.073, 9.084], [9.582, 7.75, 12.676], [3.524, 4.917, 7.874], [3.116, 3.634, 6.93], [1.598, 9.92, 10.011], [4.098, 6.416, 5.383], [4.231, 2.714, 12.25], [0.769, 2.7, 5.954], [0.96, 10.262, 11.469], [2.774, 8.664, 6.353], [2.64, 6.227, 7.516], [7.956, 1.246, 9.464], [5.498, 5.743, 6.015], [0.629, 4.566, 9.502], [1.29, 6.825, 5.427], [4.812, 10.078, 5.947], [3.831, 8.883, 10.98], [1.942, 5.18, 10.276], [8.186, 4.013, 10.965], [3.569, 0.903, 10.578], [6.309, 0.128, 6.141], [5.06, 5.32, 7.521], [1.712, 6.732, 10.469], [1.938, 4.561, 11.788], [3.247, 4.642, 9.437], [6.863, 2.955, 7.584], [2.055, 2.389, 6.91], [5.57, 2.194, 9.761], [1.356, 1.079, 12.231], [10.346, 6.828, 7.768], [1.585, 2.335, 8.468], [8.13, 5.674, 8.862], [9.878, 10.304, 11.023], [7.228, 0.114, 12.432], [8.257, 1.472, 11.998], [6.619, 6.899, 5.959], [9.109, 1.145, 10.553], [10.234, 2.254, 10.352], [7.569, 6.648, 11.339], [3.594, 10.123, 8.382], [2.75, 7.057, 6.122], [5.831, 4.996, 10.714], [3.12, 7.125, 13.123], [7.614, 9.291, 11.625], [6.418, 1.572, 5.382], [9.166, 7.465, 5.527], [5.76, 0.68, 11.982], [3.431, 10.082, 6.775], [10.021, 4.987, 6.016], [7.791, 7.989, 6.242], [2.642, 0.963, 6.412], [6.151, 4.342, 5.408], [6.517, 0.387, 7.726], [3.267, 8.611, 12.505], [1.6, 9.018, 12.414], [3.197, 9.985, 9.926], [4.813, 1.724, 11.116], [9.66, 3.036, 7.937], [7.36, 5.335, 10.373], [9.029, 7.041, 8.688], [10.364, 6.546, 6.157], [6.956, 3.012, 5.951], [6.589, 1.735, 8.611], [8.534, 3.008, 5.554], [9.867, 3.431, 6.362], [6.688, 3.24, 13.105], [8.564, 7.919, 11.482], [7.341, 9.453, 5.688], [5.891, 7.557, 23.612], [8.283, 9.306, 21.605], [3.083, 0.556, 23.56], [0.305, 3.92, 18.28], [5.562, 2.307, 21.801], [9.7, 0.553, 22.09], [5.89, 0.557, 23.612], [3.034, 9.308, 21.603], [7.977, 9.064, 19.452], [6.322, 2.088, 18.61], [1.427, 7.817, 16.308], [8.034, 2.528, 19.529], [2.467, 2.686, 16.069], [7.035, 9.306, 23.19], [7.061, 4.353, 19.266], [3.011, 5.768, 19.539], [4.449, 7.557, 22.086], [1.666, 4.358, 19.52], [10.16, 0.643, 17.819], [1.729, 7.358, 19.254], [7.038, 7.554, 16.076], [5.562, 5.806, 21.8], [3.033, 2.308, 21.603], [0.641, 0.553, 23.616], [3.033, 5.81, 21.603], [9.454, 7.629, 19.991], [8.331, 4.057, 23.564], [8.367, 5.88, 19.493], [1.787, 5.804, 23.19], [5.89, 4.058, 23.614], [0.312, 9.305, 21.802], [8.979, 0.549, 19.662], [7.036, 5.806, 23.191], [1.786, 2.304, 23.19], [5.508, 0.199, 16.008], [7.036, 2.305, 23.191], [0.641, 4.054, 23.618], [3.082, 4.056, 23.559], [3.882, 5.566, 17.712], [4.185, 7.603, 19.852], [8.283, 2.308, 21.606], [10.208, 4.402, 14.896], [9.124, 8.976, 17.803], [3.083, 7.557, 23.562], [9.699, 7.554, 22.091], [4.45, 4.057, 22.086], [1.182, 2.041, 17.598], [9.467, 4.049, 19.998], [4.435, 4.276, 19.934], [0.286, 7.773, 17.949], [0.311, 5.804, 21.804], [0.902, 2.756, 14.742], [9.852, 5.857, 18.074], [6.988, 7.289, 19.071], [0.31, 2.305, 21.806], [2.87, 9.194, 19.492], [9.222, 2.554, 17.947], [1.232, 4.545, 16.582], [0.643, 7.554, 23.615], [1.788, 9.303, 23.19], [9.699, 4.054, 22.091], [4.198, 0.296, 19.863], [8.332, 7.557, 23.565], [8.332, 0.555, 23.563], [6.237, 5.333, 16.876], [5.316, 3.98, 18.194], [4.45, 0.558, 22.088], [5.02, 0.64, 18.007], [5.561, 9.307, 21.8], [3.123, 1.068, 15.08], [8.283, 5.808, 21.606], [9.301, 0.363, 16.151], [7.076, 10.469, 13.999], [8.522, 5.289, 15.503], [1.058, 9.733, 18.542], [2.721, 5.982, 15.527], [9.397, 3.639, 13.232], [7.536, 9.694, 16.055], [3.702, 9.539, 17.694], [3.974, 9.551, 13.628], [3.36, 4.021, 14.725], [6.168, 5.784, 14.223], [3.016, 9.236, 15.731], [4.182, 7.539, 15.929], [0.976, 6.832, 12.422], [4.139, 2.499, 17.366], [2.103, 2.835, 12.966], [6.612, 9.833, 18.175], [5.201, 4.72, 12.732], [0.908, 5.726, 14.233], [5.389, 7.218, 17.457], [4.962, 0.719, 14.204]]}, "structure_after_r2SCAN": {"cell_angstrom": [10.5, 10.5, 29.0], "elements": "Si Si O O Si O Si O O O O O Si O O O Si O O O O Si O O Si O O O O O Si O O O O O O Si O O Si O O O Si O O O O O O Si O Si O O O Si O Si Si O Si Si Si Si Si O Si O Si O O O O Hf O Hf O O Hf O O Hf Hf Hf O Hf Hf O Hf O O O O O O O O Hf Hf O O O Hf Hf O Hf O O O O O Hf O O Hf Hf O O O Hf O O O O O Hf O O O Hf Hf O O O O Hf Hf Hf O O O O O O O Lu O Lu O O O O Lu O Lu O Lu O Lu O Sc Sc", "tags": "11101100101010010100111100111001100011101110011100100000011110100000011022212222111112112111122221212221221222112112221111211121112221221121212111111111111111111111", "positions_angstrom": [[7.188, 6.53, 15.382], [8.021, 3.327, 12.512], [9.423, 7.841, 10.035], [8.092, 8.083, 7.849], [0.3, 3.129, 9.059], [9.578, 7.937, 12.611], [3.524, 4.917, 7.874], [3.116, 3.634, 6.93], [1.55, 10.082, 9.994], [4.098, 6.416, 5.383], [4.268, 2.802, 12.238], [0.769, 2.7, 5.954], [0.912, 10.439, 11.446], [2.774, 8.664, 6.353], [2.64, 6.227, 7.516], [7.92, 1.302, 9.503], [5.498, 5.743, 6.015], [0.664, 4.631, 9.433], [1.29, 6.825, 5.427], [4.812, 10.078, 5.947], [3.822, 9.091, 10.979], [1.969, 5.25, 10.223], [8.104, 4.072, 11.065], [3.481, 1.093, 10.512], [6.309, 0.128, 6.141], [5.06, 5.32, 7.521], [1.815, 6.818, 10.33], [1.923, 4.689, 11.75], [3.265, 4.631, 9.434], [6.863, 2.955, 7.584], [2.055, 2.389, 6.91], [5.515, 2.291, 9.661], [1.253, 1.251, 12.236], [10.346, 6.828, 7.768], [1.585, 2.335, 8.468], [8.13, 5.674, 8.862], [9.834, 10.428, 11.017], [7.196, 0.195, 12.294], [8.245, 1.596, 12.012], [6.619, 6.899, 5.959], [9.094, 1.291, 10.569], [10.215, 2.39, 10.359], [7.578, 6.726, 11.298], [3.594, 10.123, 8.382], [2.75, 7.057, 6.122], [5.796, 5.081, 10.768], [3.159, 7.455, 13.137], [7.568, 9.369, 11.495], [6.418, 1.572, 5.382], [9.166, 7.465, 5.527], [5.77, 0.808, 11.806], [3.431, 10.082, 6.775], [10.021, 4.987, 6.016], [7.791, 7.989, 6.242], [2.642, 0.963, 6.412], [6.151, 4.342, 5.408], [6.517, 0.387, 7.726], [3.294, 8.948, 12.528], [1.602, 9.244, 12.397], [3.148, 10.135, 9.906], [4.772, 1.857, 11.022], [9.66, 3.036, 7.937], [7.324, 5.386, 10.391], [9.029, 7.041, 8.688], [10.364, 6.546, 6.157], [6.956, 3.012, 5.951], [6.589, 1.735, 8.611], [8.534, 3.008, 5.554], [9.867, 3.431, 6.362], [6.599, 3.249, 13.249], [8.547, 8.011, 11.42], [7.341, 9.453, 5.688], [6.037, 8.264, 23.405], [8.429, 10.012, 21.398], [3.229, 1.263, 23.352], [0.489, 4.574, 18.122], [5.708, 3.013, 21.594], [9.846, 1.26, 21.883], [6.036, 1.264, 23.405], [3.18, 10.014, 21.395], [8.152, 9.746, 19.257], [6.486, 2.769, 18.461], [1.497, 8.385, 16.071], [8.218, 3.214, 19.317], [2.648, 3.318, 15.956], [7.18, 10.012, 22.982], [7.229, 5.028, 19.086], [3.165, 6.467, 19.337], [4.595, 8.263, 21.878], [1.822, 5.063, 19.366], [10.307, 1.311, 17.59], [1.889, 8.059, 19.043], [7.128, 8.136, 15.845], [5.708, 6.512, 21.593], [3.179, 3.014, 21.396], [0.787, 1.26, 23.408], [3.179, 6.516, 21.396], [9.623, 8.316, 19.785], [8.477, 4.764, 23.357], [8.519, 6.564, 19.279], [1.932, 6.51, 22.983], [6.036, 4.764, 23.407], [0.457, 10.012, 21.595], [9.194, 1.238, 19.466], [7.182, 6.512, 22.983], [1.932, 3.011, 22.983], [5.756, 1.012, 15.838], [7.181, 3.012, 22.983], [0.787, 4.761, 23.411], [3.228, 4.763, 23.351], [4.029, 6.22, 17.527], [4.344, 8.295, 19.655], [8.429, 3.014, 21.399], [10.252, 4.805, 14.805], [9.296, 9.662, 17.594], [3.229, 8.264, 23.354], [9.844, 8.261, 21.883], [4.596, 4.764, 21.879], [1.366, 2.689, 17.49], [9.632, 4.734, 19.798], [4.591, 4.987, 19.756], [0.431, 8.423, 17.744], [0.457, 6.511, 21.596], [1.03, 3.206, 14.69], [10.03, 6.52, 17.886], [7.172, 7.985, 18.841], [0.456, 3.011, 21.598], [3.057, 9.882, 19.269], [9.388, 3.245, 17.716], [1.404, 5.126, 16.406], [0.788, 8.261, 23.408], [1.933, 10.01, 22.982], [9.845, 4.761, 21.884], [4.332, 0.993, 19.656], [8.478, 8.263, 23.358], [8.478, 1.262, 23.356], [6.372, 5.953, 16.723], [5.472, 4.637, 18.04], [4.596, 1.264, 21.88], [5.217, 1.324, 17.814], [5.707, 10.014, 21.592], [3.269, 1.697, 14.888], [8.429, 6.515, 21.398], [9.396, 1.071, 15.94], [7.049, 10.625, 13.853], [8.664, 5.864, 15.396], [1.286, 10.4, 18.179], [2.788, 6.582, 15.246], [9.265, 3.803, 13.367], [7.678, 10.311, 15.914], [3.969, 10.154, 17.492], [3.939, 10.028, 13.544], [3.55, 4.58, 14.544], [6.331, 6.157, 14.078], [3.04, 9.864, 15.61], [4.231, 8.164, 15.736], [0.997, 7.098, 12.233], [4.295, 3.155, 17.219], [2.139, 2.946, 12.918], [6.809, 10.549, 18.017], [5.19, 4.924, 12.854], [0.917, 6.095, 14.056], [5.464, 7.85, 17.22], [5.131, 1.308, 14.009]]}, "run_times": ["melt and quench of 2 cells with the learned potential PET-MAD, 64 runs (164 atoms): 2,024 to 5,140 s each on 4 vCPUs (AMD EPYC, Intel Xeon).", "r²SCAN relaxation, 128 runs (164 atoms): 130 to 1,020 s each on 16 vCPUs (AMD EPYC, Intel Xeon).", "HSE06 single point, 4 runs (164 atoms): 425 to 596 s each on 16 vCPUs (AMD EPYC)."]}